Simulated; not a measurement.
{"series": "Zn in the voids of amorphous equal alloys of Ru", "what_changes": "the other metal", "about": "These values are gathered from the members' own records, and the series may have further members that aren't given here. A pair of members is compared in the methods that have both. The methods disagree on it if two put it in opposite orders, each by more than any stated margin, and it's otherwise too close to tell if one is within that margin. Signs are counted likewise. A percentage is null where the mean size is within the margin. Agreement between methods doesn't show that they're right.", "quantities": [{"quantity": "the mean solution energy of an extra atom that was put into a void, against its element, in eV", "methods_and_checks": ["Plane-wave PAW DFT, on paths that a learned potential proposed, in cells of 100 to 120 atoms that learned potentials quenched. The other methods are single points on them, and PBEsol's and RPBE's are scaled to their own volumes. This missed its check. In 16 scored cases in glasses of metals alone, the main method's mean barrier was on average 48% from the measured activation energy of diffusion (Hahn et al., 1987; Dörner and Mehrer, 1991; Sharma et al., 1994; Faupel et al., 2003; Rigoni et al., 2024), and too low in all, where our mark was 20%. So these single hops' barriers and rates shouldn't be taken for those of long-range diffusion. Changes between guests in one glass were off by a mean of 0.18 eV, or 65% of their measured size, and 8 of the 8 over 0.3 eV had the right sign. Ag's mean barrier in CuZr was 32% over a doubtful measurement that we had set aside beforehand. No solution energy was checked. Sites differ, so in nitrides and carbides a case's mean solution energy has a standard error of about 0.24 eV (34% of its typical size), and its mean barrier one of 0.23 eV (18%). In other hosts those are 0.16 eV (26%) and 0.18 eV (16%)."], "members": [{"member": "amorphous Ru₅₀Ti₅₀", "note": "5 of 6 places gave a value. In 2 of 6 places it took a host atom's site. Its record has doubts on 1 of 6 places.", "PBEsol": 0.13, "RPBE": 0.25}, {"member": "amorphous Ru₅₀Zr₅₀", "note": "In 1 of 6 places it took a host atom's site.", "r²SCAN": -0.2, "PBEsol": -0.23, "RPBE": -0.14}, {"member": "amorphous Ru₅₀Ta₅₀", "note": "In 1 of 6 places it took a host atom's site.", "r²SCAN": 0.27, "PBEsol": 0.28, "RPBE": 0.37}]}, {"quantity": "the mean barrier of the lowest single hop that was found from where it came to rest, in eV", "methods_and_checks": ["Plane-wave PAW DFT, on paths that a learned potential proposed, in cells of 100 to 120 atoms that learned potentials quenched. The other methods are single points on them, and PBEsol's and RPBE's are scaled to their own volumes. This missed its check. In 16 scored cases in glasses of metals alone, the main method's mean barrier was on average 48% from the measured activation energy of diffusion (Hahn et al., 1987; Dörner and Mehrer, 1991; Sharma et al., 1994; Faupel et al., 2003; Rigoni et al., 2024), and too low in all, where our mark was 20%. So these single hops' barriers and rates shouldn't be taken for those of long-range diffusion. Changes between guests in one glass were off by a mean of 0.18 eV, or 65% of their measured size, and 8 of the 8 over 0.3 eV had the right sign. Ag's mean barrier in CuZr was 32% over a doubtful measurement that we had set aside beforehand. No solution energy was checked. Sites differ, so in nitrides and carbides a case's mean solution energy has a standard error of about 0.24 eV (34% of its typical size), and its mean barrier one of 0.23 eV (18%). In other hosts those are 0.16 eV (26%) and 0.18 eV (16%)."], "members": [{"member": "amorphous Ru₅₀Ti₅₀", "note": "5 of 6 places gave a value. In 2 of 6 places it took a host atom's site. Its record has doubts on 1 of 6 places.", "r²SCAN": 1.0, "PBEsol": 1.05, "RPBE": 0.93}, {"member": "amorphous Ru₅₀Zr₅₀", "note": "In 1 of 6 places it took a host atom's site.", "r²SCAN": 0.9, "PBEsol": 0.87, "RPBE": 0.82}, {"member": "amorphous Ru₅₀Ta₅₀", "note": "In 1 of 6 places it took a host atom's site.", "r²SCAN": 1.16, "PBEsol": 1.13, "RPBE": 1.03}], "agreement": {"margin": 0.05, "all methods": {"on_each_member's_sign": {"agree": 3, "disagree": 0}, "on_each_pair's_order": {"agree": 3, "disagree": 0}}, "PBEsol against r²SCAN": {"on_each_member's_sign": {"agree": 3, "disagree": 0}, "on_each_pair's_order": {"agree": 3, "disagree": 0}, "mean_difference": -0.00333, "mean_absolute_difference_as_percent_of_the_mean_size": 3.6, "mean_absolute_difference_in_changes_between_members_as_percent_of_their_mean_size": 30.8}, "RPBE against r²SCAN": {"on_each_member's_sign": {"agree": 3, "disagree": 0}, "on_each_pair's_order": {"agree": 3, "disagree": 0}, "mean_difference": -0.0933, "mean_absolute_difference_as_percent_of_the_mean_size": 9.2, "mean_absolute_difference_in_changes_between_members_as_percent_of_their_mean_size": 23.1}}}, {"quantity": "the mean energy at that hop's top, against the guest's element, in eV", "methods_and_checks": ["Plane-wave PAW DFT, on paths that a learned potential proposed, in cells of 100 to 120 atoms that learned potentials quenched. The other methods are single points on them, and PBEsol's and RPBE's are scaled to their own volumes. This missed its check. In 16 scored cases in glasses of metals alone, the main method's mean barrier was on average 48% from the measured activation energy of diffusion (Hahn et al., 1987; Dörner and Mehrer, 1991; Sharma et al., 1994; Faupel et al., 2003; Rigoni et al., 2024), and too low in all, where our mark was 20%. So these single hops' barriers and rates shouldn't be taken for those of long-range diffusion. Changes between guests in one glass were off by a mean of 0.18 eV, or 65% of their measured size, and 8 of the 8 over 0.3 eV had the right sign. Ag's mean barrier in CuZr was 32% over a doubtful measurement that we had set aside beforehand. No solution energy was checked. Sites differ, so in nitrides and carbides a case's mean solution energy has a standard error of about 0.24 eV (34% of its typical size), and its mean barrier one of 0.23 eV (18%). In other hosts those are 0.16 eV (26%) and 0.18 eV (16%)."], "members": [{"member": "amorphous Ru₅₀Ti₅₀", "note": "5 of 6 places gave a value. In 2 of 6 places it took a host atom's site. Its record has doubts on 1 of 6 places.", "r²SCAN": 1.23, "PBEsol": 1.17, "RPBE": 1.18}, {"member": "amorphous Ru₅₀Zr₅₀", "note": "In 1 of 6 places it took a host atom's site.", "r²SCAN": 0.7, "PBEsol": 0.64, "RPBE": 0.68}, {"member": "amorphous Ru₅₀Ta₅₀", "note": "In 1 of 6 places it took a host atom's site.", "r²SCAN": 1.43, "PBEsol": 1.41, "RPBE": 1.39}], "agreement": {"margin": 0.05, "all methods": {"on_each_member's_sign": {"agree": 3, "disagree": 0}, "on_each_pair's_order": {"agree": 3, "disagree": 0}}, "PBEsol against r²SCAN": {"on_each_member's_sign": {"agree": 3, "disagree": 0}, "on_each_pair's_order": {"agree": 3, "disagree": 0}, "mean_difference": -0.0467, "mean_absolute_difference_as_percent_of_the_mean_size": 4.2, "mean_absolute_difference_in_changes_between_members_as_percent_of_their_mean_size": 5.5}, "RPBE against r²SCAN": {"on_each_member's_sign": {"agree": 3, "disagree": 0}, "on_each_pair's_order": {"agree": 3, "disagree": 0}, "mean_difference": -0.0367, "mean_absolute_difference_as_percent_of_the_mean_size": 3.3, "mean_absolute_difference_in_changes_between_members_as_percent_of_their_mean_size": 4.1}}}]}